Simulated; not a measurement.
{"formula": "CuP2", "space_group": "Pna2_1", "property": "plasma frequency and Fermi velocity", "method": {"name": "r²SCAN", "program": "The DFT code and BoltzTraP2 26.3.1", "known_error": "In our tests on 28 metals, its plasma frequencies missed the measured ones by 13% in the median and were mostly too high, most of all in the magnets Fe and FeSn, at 1.7 and 2.6 times the measured."}, "notes": ["BoltzTraP2 interpolated the bands from 1140 irreducible k-points. The sums over the Fermi surface are at 300 K, without spin–orbit coupling. The plasma frequency is Drude's, unscreened. All electrons are taken to have one mean free path λ, which isn't calculated. Correlations that make electrons heavier are left out."], "values": {"plasma_frequency_eV": 2.65, "rms_fermi_velocity_1e5_m_per_s": 3.73, "resistivity_times_mean_free_path_1e-16_ohm_m2": 27.1, "lowest_plasma_frequency_eV": 2.43, "highest_plasma_frequency_eV": 3.04, "resistivity_times_mean_free_path_along_best_axis_1e-16_ohm_m2": 21.9, "resistivity_times_mean_free_path_along_worst_axis_1e-16_ohm_m2": 32.4}, "structure": {"cell": {"a": 8.258, "b": 5.155, "c": 5.002}, "sites": [["Cu", "4a", 0.1457, 0.0791, 0], ["P", "4a", 0.0006, 0.2675, 0.3357], ["P", "4a", 0.1338, 0.395, 0.6891]], "relaxed_in": "r²SCAN", "starting_structure": "a calculated one from the Open Quantum Materials Database"}, "ground_state": {"method": "r²SCAN", "program": "dft", "energy_above_hull_meV_per_atom": 92, "magnetic_order": "none"}, "notes_on_the_results": {"notes": ["The plasma frequency is 3.04 eV along c, 2.45 along b and 2.43 along a, with a root mean square of 2.65. On their own k-mesh, these sums have 0.34 states per eV and atom at the Fermi level.", "The resistivity times λ is 21.9 × 10⁻¹⁶ Ω m² along c, 29.2 along a and 32.4 along b, with a harmonic mean of 27.1.", "The remaining notes are on the crystal's structure and ground state.", "The crystal lies 92 meV per atom above another structure of this formula, a measured one (COD 1541349) in space group P2_1/c."]}, "run_times": {"this_property": ["r²SCAN single point with band energies, 7 runs (12 atoms, 216 k-points): from 6 s (bands at 72 k-points) to 59 s (bands at 1,140 k-points) on 16 vCPUs, summing to 3.9 min.", "BoltzTraP2, band interpolation and Boltzmann transport, 4 runs (12 atoms): from 2 s (4 bands, 72 irreducible k-points) to 10 s (6 bands, 1,140 irreducible k-points) on 4 vCPUs (Intel Xeon), summing to 19 s.", "Together these used 64 vCPU-minutes."]}}